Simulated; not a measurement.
{"formula": "CoCrS2", "space_group": "P-4m2", "property": "orbital make-up of the electronic states", "method": {"name": "r²SCAN+rVV10, with Löwdin's projections of the states", "program": "our DFT code", "known_error": "In our tests on 61 crystals, our DFT code and VASP agreed within 0.05 eV on a centre and 1 point on a share nine times in ten, but another choice of orbitals often changes a share by 10 to 60% of itself, and typically moves a centre by 0.1 eV, or by 0.3 for an early metal's d and 0.7 for a metal's p."}, "notes": ["Our DFT code projects the states on free atoms' orbitals, made orthogonal by Löwdin's method, and our own script averages over energy, so counts and shares are approximate.", "A shell's centre is the mean energy of the middle 80% of its filled states, over all its element's atoms, and its marks are the means around their 10% and 90% points. Its count includes its share of the bonds, so a formally empty shell has one too.", "Energies are from the Fermi level, and states are counted down to −12 eV, or −17 for Cr 3d and S 3p. A shell may have gaps between its marks, so its centre is a mean and needn't be a level. Weight in a distant band can pull a mark far out, and the centre too.", "Densities of states are of both spins, and are converged to about 5%, except beside narrow peaks and in dips. Those at the Fermi level are averaged over about 0.1 eV, so beside a steep edge they take in its tail.", "The rest of the states lies in shells that aren't named, such as most elements' outer s, or in no orbital, as between the atoms. Most metals' empty p shells aren't projected on, so their neighbours' counts and shares take in part of that weight.", "The remaining notes are on the crystal's structure and ground state.", "Without a U, r²SCAN+rVV10 can turn an insulating sulfide or selenide with moments into a metal, as r²SCAN did GaV₄S₈ in our tests, though most such metals had no gap in HSE06 either.", "r²SCAN+rVV10 can give a metal moments that are too large, or that the real one lacks, and can choose the wrong order.", "r²SCAN puts the magnetic metals Cr, Fe and Co too low in energy beside many of their compounds, so this crystal's energy above the hull may be too high."], "caution": "The crystal's structure or ground state is in some doubt; see the notes after the results.", "structure": {"cell": {"a": 3.764, "c": 5.053}, "sites": [["Co", "1a", 0, 0, 0], ["Cr", "1b", 0.5, 0.5, 0], ["S", "2g", 0, 0.5, 0.2491]], "relaxed_in": "r²SCAN+rVV10", "starting_structure": "a calculated one from the Alexandria database"}, "values": {"filled_shells": {"Co 3d": {"electrons_per_atom": 7.7, "centre_eV": -2.35, "lower_mark_eV": -5.0, "upper_mark_eV": -0.6}, "Cr 3d": {"electrons_per_atom": 5.0, "centre_eV": -2.67, "lower_mark_eV": -6.1, "upper_mark_eV": -0.7}, "S 3p": {"electrons_per_atom": 4.6, "centre_eV": -4.58, "lower_mark_eV": -6.1, "upper_mark_eV": -1.9}}, "states_at_the_fermi_level_per_eV_per_atom": 0.24, "mean_states_per_eV_per_atom_in_ranges_from_the_fermi_level": {"−1.5 to 0 eV": 0.86, "−0.3 to 0 eV": 0.29, "0 to 0.3 eV": 0.23, "0 to 1.5 eV": 0.61}, "shares_at_the_fermi_level_percent": {"Co 3d": 56, "Cr 3d": 28, "S 3p": 12, "the rest": 5}, "states_at_the_fermi_level_per_eV_per_atom_of_its_element": {"Co 3d": 0.54, "Cr 3d": 0.27, "S 3p": 0.057}}, "ground_state": {"method": "r²SCAN+rVV10", "program": "our DFT code", "energy_above_hull_meV_per_atom": 213, "magnetic_order": "antiferromagnetic", "kind_of_order_is_decided_in_this_method": false}, "notes_on_the_results": {"notes": ["Within 1.5 eV of the Fermi level the density of states, per eV and atom and averaged over about 0.1 eV, is highest (1.39) at −0.85 eV. It stays above half of that from −2.68 to −0.48 eV, which reaches beyond those 1.5 eV. Within 1.5 eV of the Fermi level it is lowest (0.18) at +0.40 eV.", "The remaining notes are on the crystal's structure and ground state.", "The magnetic order is undecided, since the lowest states are too close to rank with confidence."]}, "run_times": {"this_property": ["Our DFT code, r²SCAN+rVV10 single point with density of states (8 atoms, 400 k-points, 2,268-point k-mesh for the density of states, spin-polarised): 35 s on 16 vCPUs (AMD EPYC)."]}}